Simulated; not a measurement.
{"formula": "LaY3O6", "space_group": "Ia-3", "property": "band gap under pressure", "method": {"name": "r²SCAN, from cells of slightly less and more volume with the shape and atoms relaxed, at 0 K", "program": "dft", "known_error": "In our tests of r²SCAN on nine mostly stiff crystals without moments, the gap's dE/d ln V was on average 1.0 eV from the measured one and its dE/dP 7 meV per GPa, though a soft crystal's error per GPa can be many times that."}, "notes": ["The remaining notes are on the crystal's structure and ground state.", "The gap in r²SCAN is typically 20 to 30% too narrow, by our tests."], "values": {"gap_slope_with_pressure_meV_per_GPa": 28.3, "gap_slope_with_log_volume_eV": -4.04, "least_direct_gap_slope_with_log_volume_eV": -4.25, "hydrostatic_bulk_modulus_GPa": 143}, "structure": {"cell": {"a": 10.801}, "sites": [["La", "8a", 0, 0, 0], ["Y", "24d", 0.2787, 0, 0.25], ["O", "48e", 0.1046, 0.1466, 0.6312]], "relaxed_in": "r²SCAN", "starting_structure": "an ordered model of a disordered alloy, made by putting other elements into a structure from the Materials Project or the Crystallography Open Database and relaxing it with the learned potential PET-OMat"}, "ground_state": {"method": "r²SCAN", "program": "dft", "energy_above_hull_meV_per_atom": 26, "band_gap_eV": 4.53, "magnetic_order": "none"}, "notes_on_the_results": {"notes": ["With 2% less and more volume (steps of 0.02 in ln V), and the shape and atoms relaxed, the pressure changes by +2.98 and −2.73 GPa, which is a bulk modulus of 143 GPa.", "The r²SCAN gap changes by +81 meV when squeezed and by −80 meV when stretched, so dE/d ln V is −4.04 eV and dE/dP is 28.3 meV per GPa.", "The least direct gap changes by +85 meV when squeezed and by −84 meV when stretched, so its dE/d ln V is −4.25 eV and its dE/dP is 29.8 meV per GPa."]}, "run_times": {"this_property": ["r²SCAN relaxation in a fixed cell, 3 runs (40 atoms, 4×4×4 k-mesh): from 13 s (2 steps) to 19 s (4 steps) on 16 vCPUs (AMD EPYC), summing to 50 s.", "r²SCAN single point with band energies, 3 runs (40 atoms, 3×3×3 k-mesh): from 8 s (bands at 8 k-points) to 11 s (bands at 20 k-points) on 16 vCPUs (AMD EPYC), summing to 29 s.", "Together these used 21 vCPU-minutes."]}}